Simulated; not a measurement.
{"formula": "Pt2Ag7Au2", "space_group": "C2/m", "property": "orbital make-up of the electronic states", "method": {"name": "r²SCAN, with Löwdin's projections of the states", "program": "our DFT code", "known_error": "In our tests on 61 crystals, our DFT code and VASP agreed within 0.05 eV on a centre and 1 point on a share nine times in ten, but another choice of orbitals often changes a share by 10 to 60% of itself, and typically moves a centre by 0.1 eV, or by 0.3 for an early metal's d and 0.7 for a metal's p."}, "notes": ["Our DFT code projects the states on free atoms' orbitals, made orthogonal by Löwdin's method, and our own script averages over energy, so counts and shares are approximate.", "A shell's centre is the mean energy of the middle 80% of its filled states, over all its element's atoms, and its marks are the means around their 10% and 90% points. Its count includes its share of the bonds, so a formally empty shell has one too.", "Energies are from the Fermi level, and states are counted down to −12 eV. A shell may have gaps between its marks, so its centre is a mean and needn't be a level. Weight in a distant band can pull a mark far out, and the centre too.", "Densities of states are of both spins, and are converged to about 5%, except beside narrow peaks and in dips. Those at the Fermi level are averaged over about 0.1 eV, so beside a steep edge they take in its tail.", "These states are calculated without spin–orbit coupling, which would split Au 5d and Pt 5d."], "caution": "Some of these results are doubtful; see the notes after them.", "values": {"filled_shells": {"Pt 5d": {"electrons_per_atom": 9.3, "centre_eV": -2.33, "lower_mark_eV": -5.2, "upper_mark_eV": -0.9}, "Ag 4d": {"electrons_per_atom": 9.9, "centre_eV": -4.43, "lower_mark_eV": -5.8, "upper_mark_eV": -2.8}, "Au 5d": {"electrons_per_atom": 9.8, "centre_eV": -4.46, "lower_mark_eV": -6.2, "upper_mark_eV": -2.3}}, "states_at_the_fermi_level_per_eV_per_atom": 0.29, "mean_states_per_eV_per_atom_in_ranges_from_the_fermi_level": {"−1.5 to 0 eV": 0.66, "−0.3 to 0 eV": 0.28, "0 to 0.3 eV": 0.28, "0 to 1.5 eV": 0.29}, "shares_at_the_fermi_level_percent": {"Pt 5d": 26, "Ag 4d": 11, "Au 5d": 5, "the rest": 58}, "states_at_the_fermi_level_per_eV_per_atom_of_its_element": {"Pt 5d": 0.42, "Ag 4d": 0.049, "Au 5d": 0.087}}, "structure": {"cell": {"a": 7.343, "b": 7.78, "c": 6.918, "beta": 101.19}, "sites": [["Pt", "4g", 0, 0.3232, 0], ["Ag", "2c", 0, 0, 0.5], ["Ag", "4i", 0.1519, 0, 0.9163], ["Ag", "8j", 0.2325, 0.3159, 0.7057], ["Au", "4i", 0.3915, 0, 0.6445]], "relaxed_in": "r²SCAN", "starting_structure": "a calculated one from the Alexandria database"}, "ground_state": {"method": "r²SCAN", "program": "our DFT code", "energy_above_hull_meV_per_atom": 91, "magnetic_order": "none"}, "notes_on_the_results": {"notes": ["Within 1.5 eV of the Fermi level the density of states, per eV and atom and averaged over about 0.1 eV, is highest (1.45) at −1.20 eV. Within 1.5 eV of the Fermi level it is lowest (0.26) at −0.30 eV.", "The rest of the states lies in shells that aren't named, such as most elements' outer s, or in no orbital, as between the atoms. At the Fermi level it is so large that the named shells are a poor description. Most metals' empty p shells aren't projected on, so their neighbours' counts and shares take in part of that weight."]}, "run_times": {"this_property": ["Our DFT code, r²SCAN single point with density of states (11 atoms, 294 k-points, 1,690-point k-mesh for the density of states): 36 s on 16 vCPUs (AMD EPYC)."]}}